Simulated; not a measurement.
{"formula": "Ir2In3", "space_group": "Immm", "property": "electric field gradients and quadrupole couplings", "method": {"name": "r²SCAN", "program": "dft", "known_error": "These runs use's own PAW data, which differ from the ground state's."}, "notes": ["The gradients are for atoms at rest. Vzz is the tensor's principal value of largest size. A coupling is the size of eQVzz/h, for the isotope's tabulated quadrupole moment Q (Stone, IAEA, INDC(NDS)-0833, 2021). A site's number counts its element's sites in the structure's order.", "Spin–orbit coupling is left out, which can move the gradients at and beside Ir and In. In our tests it moved some heavy elements' by next to nothing, and Bi's in Bi₂Se₃ by over half."], "caution": "Some of these results are doubtful; see the notes after them.", "structure": {"cell": {"a": 4.242, "b": 5.773, "c": 7.791}, "sites": [["Ir", "4g", 0, 0.2756, 0], ["In", "2b", 0, 0.5, 0.5], ["In", "4i", 0, 0, 0.3006]], "relaxed_in": "r²SCAN", "starting_structure": "a calculated one from the Alexandria database"}, "values": {"sites": {"Ir": {"Vzz_1e21_V_per_m2": -13.2, "asymmetry": 0.09, "Vzz_axis": "along b (towards a neighbouring Ir)", "isotope": "191Ir", "quadrupole_coupling_size_MHz": 260, "highest_NQR_line_MHz": 130}, "In1": {"Vzz_1e21_V_per_m2": 34.2, "asymmetry": 0.63, "isotope": "115In", "quadrupole_coupling_size_MHz": 639, "highest_NQR_line_MHz": 103}, "In2": {"Vzz_1e21_V_per_m2": -6.9, "asymmetry": 0.61, "isotope": "115In", "quadrupole_coupling_size_MHz": 129, "highest_NQR_line_MHz": 20.8}}}, "ground_state": {"method": "r²SCAN", "program": "dft", "energy_above_hull_meV_per_atom": 43, "magnetic_order": "none"}, "notes_on_the_results": {"notes": ["By Löwdin's projections in the DFT code, Ir's d orbitals hold 8.20 electrons, and dxy + dx²−y² − (dxz + dyz)/2 − dz² is +0.19, with z along the axis of Vzz. These counts move charge from anions to cations, so they compare only between sites with like neighbours, and to about 0.03 electron. A positive imbalance makes Vzz more positive, but uneven p orbitals, which aren't counted, often outweigh it.", "The gradient at Ir is less sure than the known error says.", "At In1 and In2, a coarser mesh of k-points may change the gradient by up to a quarter, or by 0.04 × 10²¹ V/m² where it is small.", "The remaining notes are on the crystal's structure and ground state.", "Another structure of this formula, one from Alexandria in space group P-3m1, lies 18 meV per atom below the crystal."]}, "run_times": {"this_property": ["r²SCAN single point with electric field gradients (5 atoms, 4,608 k-points): 78 s on 4 vCPUs (Intel Xeon).", "r²SCAN single point with electric field gradients on a coarser k-mesh as a check (5 atoms, 2,025 k-points): 31 s on 4 vCPUs (Intel Xeon).", "r²SCAN single point (5 atoms, 1,152 k-points): 36 s on 4 vCPUs (Intel Xeon).", "Together these used 9.7 vCPU-minutes."]}}